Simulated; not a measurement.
{"formula": "CdSnBrCl3", "space_group": "Cmcm", "property": "effective masses", "method": {"name": "r²SCAN+rVV10 without spin–orbit coupling or phonons, as the bare bands' conductivity masses, averaged over each edge's carriers at 300 K", "program": "The DFT code and BoltzTraP2 26.3.1", "known_error": "In our tests against HSE06 with spin–orbit coupling, r²SCAN's mean masses were 8% off for the electrons of 12 semiconductors and 13% off for the holes of nine, which were mostly too light."}, "notes": ["The layers lie in the ac plane.", "A carrier's mass is the harmonic mean over directions.", "The distance to the next band is the least at one k-point, among the states within 0.1 eV of the edge.", "Spin–orbit coupling on its heavy atoms can change the masses markedly.", "Coordinates of k are in the reciprocal axes of the conventional cell.", "The remaining notes are on the crystal's structure and ground state.", "The gap of a halide in r²SCAN+rVV10 is typically 25 to 35% too narrow, by our tests."], "caution": "The crystal's structure or ground state is in some doubt; see the notes after the results.", "values": {"electron_mass_mₑ": 0.55, "electron_masses_by_direction_mₑ": {"along c": 0.2, "along a": 3.1, "along b": 4.3}, "electron_mass_within_layers_mₑ": 0.38, "electron_density_of_states_mass_mₑ": 1.9, "effective_density_of_conduction_states_at_300_K_per_cm3": 6.5e+19, "conduction_bottom_at": "near k = (0.4, 0, 0)", "distance_to_the_next_conduction_band_eV": 0.46, "hole_mass_mₑ": 1.0, "hole_masses_by_direction_mₑ": {"along c": 0.44, "along b": 2.8, "along a": 3.0}, "hole_mass_within_layers_mₑ": 0.77, "hole_density_of_states_mass_mₑ": 2.6, "effective_density_of_valence_states_at_300_K_per_cm3": 1.1e+20, "valence_top_at": "zone-boundary point k = (0, 1, 0)", "distance_to_the_next_valence_band_eV": 0.33}, "structure": {"cell": {"a": 4.064, "b": 13.92, "c": 11.875}, "sites": [["Cd", "4c", 0, 0.3346, 0.25], ["Sn", "4a", 0, 0, 0], ["Br", "4c", 0, 0.711, 0.25], ["Cl", "4c", 0, 0.9795, 0.25], ["Cl", "8f", 0, 0.3627, 0.033]], "relaxed_in": "r²SCAN+rVV10", "starting_structure": "a calculated one from the Alexandria database"}, "ground_state": {"method": "r²SCAN+rVV10", "program": "dft", "energy_above_hull_meV_per_atom": 90, "magnetic_order": "none"}, "notes_on_the_results": {"notes": ["The remaining notes are on the crystal's structure and ground state.", "The crystal's relaxation moved far from the starting structure."]}, "run_times": {"this_property": ["r²SCAN+rVV10 single point with band energies, 6 runs (12 atoms, 40 k-points): from 7 s (bands at 253 k-points) to 10 s (bands at 320 k-points) on 16 vCPUs, summing to 52 s.", "BoltzTraP2, band interpolation and Boltzmann transport (12 atoms, 4 bands, 746 irreducible k-points): 32 s on 4 vCPUs (AMD EPYC).", "Together these used 16 vCPU-minutes."]}}